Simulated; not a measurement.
{"material": "amorphous Sb₆Se₉₄", "family": "selector and phase-change alloys", "design": {"base": "Se", "second": "Sb", "second_percent": 6, "third": null, "third_percent": 0, "fourth": null, "fourth_percent": 0}, "nominal_atomic_percent": {"Sb": 6.0, "Se": 94.0}, "method": "One cell of this glass, which learned potentials quenched from the melt and DFT then relaxed. One cell's values scatter about the glass's. The melts were cooled under a load, which was chosen to bring six trial glasses near their measured densities. So fast a quench leaves more disorder than a real glass has, and the composition may really crystallise or unmix. VASP then calculated the cells in r²SCAN+rVV10 at one k-point, without spin. A cell counts as relaxed if no force is over 0.15 eV/Å. A learned potential proposes how the ions follow a strain or a field, and directions in which it slides are pinned. That can leave one cell's modulus a fifth too high. The moduli are Voigt's averages, an upper bound. Neighbours are counted within 0.4 Å of the sum of their covalent radii but not across four-membered rings, and their means are over the atoms. The mean bond length averages each kind of bond's median. The formation energy is from the elements' crystals and molecules, whose runs had their own cutoff and k-meshes, with no correction. The electrons' responses are plain r²SCAN's. The spectrum is of independent electrons on a finer mesh, with the empty bands raised by HSE06's shift. Tauc's line is fitted where α is 100,000 to 400,000 per cm. The index is at 1550 nm, from that spectrum alone. The index leaves out the defects' absorption, below the Tauc gap or under 0.25 eV in r²SCAN. A nearly gapless cell's index can be a fifth from the others'.", "check_against_measurements": {"summary": "Against measurements on chalcogenide films and glasses, this method's mean error, and its root-mean-square error in a change, were: density 3% low and 4% (32 cases, and 1 with no value); Young's modulus 14% low and 20% (32 cases); index 7% high and 11% (18 cases); dielectric constant κ 4% high and 24% (8 cases, and 2 with no value); Tauc gap 22% low and 29% (27 cases). Over amorphous materials of all sorts, they were 1% high and 2% for 50 bond lengths, and 1% high and 13% for 53 coordination numbers. Between like materials the Tauc gap did no better than predicting no change. There were too few cases to judge dielectric constant κ. No formation energy or thermal conductivity was compared.", "properties": {"density": {"bar": "met", "least_change_taken_as_resolved": "10%"}, "Young's modulus": {"bar": "missed, with an error in a change of 20%, against a bar of 13% and 44% for predicting no change", "least_change_taken_as_resolved": "22%"}, "refractive index": {"bar": "missed, with an error in a change of 11%, against a bar of 3.5% and 22% for predicting no change", "least_change_taken_as_resolved": "13%"}, "mean bond length": {"bar": "missed, with an error in a change of 2.7% among films, against a bar of 2% and 22% for predicting no change", "least_change_taken_as_resolved": "4%"}, "mean coordination number": {"bar": "missed, with an error in a change of 13% (15% among films), against a bar of 10% and 69% for predicting no change", "least_change_taken_as_resolved": "17%"}}, "failed": {"Tauc gap, between like materials": "an error in a change of 29%, against a bar of 9% and 24% for predicting no change"}}, "atoms_in_the_cell": {"Sb": 6, "Se": 94}, "density_g_per_cm3": 4.362, "youngs_modulus_gpa": 12.09, "mean_coordination": 2.08, "mean_bond_length_angstrom": 2.411, "formation_energy_ev_per_atom": 0.061, "static_dielectric_constant": 10.083, "refractive_index": 2.777, "tauc_gap_ev": 1.299, "bulk_modulus_gpa": 9.966, "shear_modulus_gpa": 4.658, "electronic_dielectric_constant": 7.94, "hse06_gap_between_levels_at_gamma_ev": 0.846, "failures": [], "structure_from_the_learned_potential": {"cubic_cell_side_angstrom": 14.497, "positions_angstrom": {"Sb": [[14.479, 1.075, 13.923], [5.024, 13.002, 3.856], [10.653, 11.843, 2.75], [13.211, 0.202, 3.579], [3.184, 5.198, 12.423], [2.396, 12.578, 0.609]], "Se": [[6.871, 1.307, 4.862], [10.422, 5.486, 4.049], [1.616, 13.114, 7.799], [9.61, 10.702, 11.715], [8.493, 14.022, 5.175], [8.532, 5.832, 11.919], [9.282, 13.994, 13.275], [3.049, 7.191, 5.247], [5.727, 14.481, 7.425], [8.878, 7.16, 4.547], [2.169, 5.3, 1.215], [12.754, 6.967, 1.079], [2.571, 1.332, 14.466], [11.289, 14.312, 1.909], [10.273, 14.338, 8.346], [6.792, 4.865, 1.52], [12.549, 4.778, 0.105], [7.909, 10.923, 7.17], [12.969, 10.554, 2.753], [1.38, 10.968, 4.839], [7.706, 9.359, 1.565], [0.629, 5.51, 2.981], [0.787, 8.241, 7.829], [13.687, 12.903, 7.728], [14.324, 3.865, 6.621], [5.845, 14.021, 11.185], [8.101, 2.524, 3.214], [3.904, 1.386, 8.0], [4.142, 3.301, 3.042], [14.282, 13.141, 0.175], [11.333, 1.932, 11.259], [12.945, 8.169, 12.042], [11.624, 1.741, 4.936], [7.826, 4.379, 6.498], [5.517, 2.487, 12.684], [7.752, 2.294, 12.065], [8.927, 3.968, 13.226], [3.107, 11.759, 12.569], [13.248, 11.734, 11.294], [4.183, 3.349, 6.753], [9.837, 3.541, 7.304], [6.505, 9.113, 6.718], [4.226, 10.433, 4.003], [1.956, 12.918, 3.543], [7.921, 7.942, 14.196], [10.418, 8.937, 9.11], [6.542, 12.114, 10.043], [10.035, 11.833, 13.721], [6.705, 4.434, 8.631], [13.557, 11.123, 4.994], [6.108, 9.111, 4.407], [14.481, 9.937, 12.113], [2.324, 1.092, 2.292], [3.484, 13.766, 11.469], [3.156, 8.776, 0.208], [12.253, 0.373, 9.803], [0.927, 4.263, 11.437], [6.482, 8.015, 9.802], [12.819, 5.639, 6.991], [5.517, 5.316, 3.406], [8.976, 1.688, 8.606], [1.56, 7.075, 14.289], [11.585, 8.199, 13.983], [10.829, 12.403, 5.201], [6.119, 13.17, 14.302], [1.259, 7.611, 3.843], [0.39, 0.467, 11.325], [14.21, 2.299, 2.262], [5.196, 11.629, 1.344], [7.599, 12.363, 3.729], [12.955, 1.979, 6.862], [9.813, 6.655, 8.601], [1.898, 2.185, 10.804], [4.802, 8.387, 11.6], [11.977, 3.334, 1.796], [13.129, 11.067, 8.994], [6.043, 0.758, 0.836], [10.119, 10.073, 7.085], [2.732, 3.402, 4.892], [2.931, 7.262, 10.863], [11.249, 0.869, 13.334], [10.529, 5.757, 10.584], [2.27, 11.435, 9.26], [6.087, 6.462, 14.37], [12.401, 6.477, 4.855], [1.498, 10.183, 1.11], [8.378, 1.027, 1.471], [7.241, 10.582, 11.708], [9.537, 8.78, 2.913], [5.446, 6.39, 8.498], [2.798, 9.575, 8.02], [4.727, 3.796, 10.827], [2.06, 6.404, 7.25], [4.823, 12.545, 6.524]]}}, "structure_relaxed_by_dft": {"cubic_cell_side_angstrom": 14.588, "positions_angstrom": {"Sb": [[0.12, 0.892, 13.729], [4.786, 13.121, 4.317], [10.559, 12.237, 2.59], [13.307, 0.368, 3.699], [3.586, 5.226, 12.737], [2.324, 12.436, 0.404]], "Se": [[7.375, 1.268, 5.152], [10.201, 5.544, 3.864], [1.678, 13.081, 7.504], [9.827, 10.753, 11.777], [8.418, 13.778, 5.335], [8.608, 5.901, 11.983], [9.577, 14.07, 13.326], [2.822, 7.308, 5.537], [5.818, 0.139, 7.75], [8.67, 7.178, 4.635], [2.35, 5.301, 1.474], [12.848, 7.082, 0.864], [2.754, 0.788, 14.458], [11.604, 14.471, 1.795], [10.32, 0.012, 8.497], [7.023, 4.891, 1.556], [12.605, 4.835, 14.581], [7.708, 10.775, 7.16], [12.589, 10.607, 2.159], [0.503, 10.91, 4.978], [7.802, 9.515, 1.666], [0.63, 5.445, 3.07], [0.652, 8.313, 8.315], [13.844, 13.229, 7.636], [14.275, 4.016, 6.398], [6.196, 14.092, 11.465], [8.475, 2.352, 3.315], [3.853, 1.414, 8.118], [4.574, 3.161, 3.288], [14.444, 12.98, 14.148], [11.489, 2.078, 11.315], [13.116, 8.11, 11.861], [11.551, 1.805, 4.956], [7.753, 4.433, 6.521], [5.716, 2.462, 12.789], [7.976, 2.313, 12.192], [9.088, 4.061, 13.312], [3.411, 11.889, 12.511], [13.024, 11.666, 10.919], [4.094, 3.412, 6.938], [9.867, 3.701, 7.179], [6.264, 9.001, 6.532], [3.714, 10.697, 4.438], [1.588, 13.431, 2.836], [8.153, 8.004, 14.476], [10.414, 9.053, 9.157], [6.712, 12.109, 10.35], [10.512, 11.949, 13.706], [6.786, 4.484, 8.721], [12.956, 10.453, 4.573], [5.592, 9.311, 4.309], [14.425, 10.046, 11.867], [2.522, 0.936, 2.232], [3.775, 13.992, 11.666], [3.219, 8.766, 0.584], [12.387, 0.542, 9.822], [1.24, 4.173, 12.114], [6.541, 8.129, 9.86], [12.778, 5.8, 6.702], [5.77, 5.263, 3.482], [9.144, 1.954, 8.717], [1.795, 6.986, 14.528], [11.684, 8.162, 13.759], [11.473, 12.469, 5.022], [6.225, 13.089, 0.02], [1.031, 7.55, 4.058], [0.636, 0.57, 11.144], [14.22, 2.371, 2.192], [4.895, 11.864, 1.505], [7.248, 12.498, 3.714], [12.945, 2.129, 6.83], [9.913, 6.736, 8.631], [2.177, 2.365, 10.84], [5.041, 8.4, 11.818], [12.067, 3.427, 1.73], [13.107, 11.242, 8.565], [6.223, 0.705, 0.834], [9.924, 10.008, 7.096], [2.895, 3.372, 4.89], [3.12, 7.284, 11.195], [11.455, 0.968, 13.383], [10.59, 5.792, 10.598], [2.104, 11.728, 9.369], [6.304, 6.53, 14.554], [12.248, 6.499, 4.522], [1.414, 10.145, 1.251], [8.525, 0.868, 1.541], [7.476, 10.602, 12.012], [9.418, 8.956, 3.257], [5.49, 6.452, 8.667], [2.654, 9.644, 8.588], [4.926, 3.829, 10.974], [1.938, 6.526, 7.583], [4.933, 12.721, 6.925]]}}, "run_times": ["melt and quench on a learned NEP in LAMMPS, and an anneal on PET-MAD-S 1.6, 6 runs (100 atoms): 700 to 732 s each on 4 vCPUs (Intel Xeon).", "r²SCAN+rVV10 relaxation in VASP, 6 runs (100 atoms): 692 to 1,727 s each on 16 vCPUs (AMD EPYC, Intel Xeon).", "r²SCAN response to a field in VASP, 4 runs (100 atoms): 1,828 to 3,746 s each on 16 vCPUs (AMD EPYC, Intel Xeon).", "r²SCAN+rVV10 force constants in VASP, 3 runs (100 atoms): 477 to 1,543 s each on 16 vCPUs (AMD EPYC, Intel Xeon).", "r²SCAN+rVV10 elastic constants in VASP, 6 runs (100 atoms): 804 to 1,468 s each on 16 vCPUs (AMD EPYC, Intel Xeon).", "HSE06 levels in VASP, 4 runs (100 atoms): 191 to 447 s each on 16 vCPUs (AMD EPYC, Intel Xeon).", "r²SCAN optical spectrum in VASP, 4 runs (100 atoms): 431 to 1,025 s each on 16 vCPUs (AMD EPYC, Intel Xeon).", "r²SCAN+rVV10 force constants in VASP, with no result: 467 s on 16 vCPUs (AMD EPYC)."]}